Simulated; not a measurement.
{"property": "hyperfine couplings of a paramagnetic defect, as ESR and ENDOR would see them", "host": "Hf₀.₅Zr₀.₅O₂ in hafnia's polar orthorhombic form, with Hf and Zr in alternate (001) planes", "formula": "HfZrO4", "defect": "La on a site of Zr next to Ta on a site of Hf", "symbol": "La_Zr–Ta_Hf", "charge": 1, "spin_S": "1/2", "method": "Every coupling is calculated by DFT, and not measured, in the plane-wave PAW program VASP 6.6.1 (a patched build), with the tensors as in Szász, Hornos, Marsman and Gali (Phys. Rev. B 88, 075202). Each is under its method's name: the screened hybrid HSE06; DD-PBE0, an unscreened hybrid with a share of 1/ε∞ = 0.205 of exact exchange (with ε∞ from r²SCAN in our DFT code); the meta-GGA r²SCAN; or the GGA PBEsol. With less exact exchange a trapped carrier tends to spread further. The cell has 144 sites, on r²SCAN's lattice from our DFT code, with the Γ point alone, a cutoff of 400 eV and the PAW files Hf_sv, La_GW, O, Ta_sv_GW and Zr_sv_GW. The starting structure and the spin came from an earlier search over sites, shapes and spins, in r²SCAN and HSE06 in our DFT code. HSE06 relaxed it at that spin, aiming at forces under 0.05 eV/Å. Each method was then made self-consistent at that one structure and spin, from HSE06's orbitals. The contact term includes VASP's perturbative term for the core's polarisation at O, which VASP finds with a GGA's potential in every method. It leaves out the frozen core's polarisation at Hf, La, Ta and Zr. No quadrupole coupling is given for La, Ta and Hf, as the field gradient there depends too much on the PAW file or on spin–orbit coupling. The calculation is scalar-relativistic, with no spin–orbit coupling, and so has no g shift and no orbital term. It has no vibrations either. Nuclear spins, moments and abundances are from EasySpin's table, after Stone (IAEA INDC(NDS)-0658 and 0650).", "lab_check": "For nuclei other than transition-metal guests' own, the method passed its check against 73 measured couplings of 45 centres: HSE06's median error in a coupling's size was 7%, with 65 within 30%. DD-PBE0's was 7%, r²SCAN's 10% and PBEsol's 19%. HSE06's median error in 16 measured quadrupole couplings' sizes was 8%, and 58 of 71 centres had the point group of their source's model. Signs weren't checked, and many of the measured values were read from abstracts or from others' tables. Another 8 measured centres have no finished calculation.", "known_error": "In tests in HSE06 on a few centres, the largest coupling of the atom with the most spin changed by up to 7% in a cell twice as large (5 centres, in SiC, AlN, Si₃N₄ and HfO₂), by up to 3% with a higher cutoff and finer grids (9 centres), and by under 1% when relaxed further (10). In the first two of those tests, weaker couplings changed by up to 11% and 6%. All of those were at the Γ point. For five more centres in smaller cells of InGaZnO₄, In₂O₃ and ZnO, three of them at a mean-value point, the higher cutoff and finer grids changed none by over 4%. In narrower gaps the spin reaches further, and the errors are larger: for Se⁺ in Si, in PBEsol, 512 sites on a mesh changed the nearest Si's coupling by about 20%, and a weaker one by over a factor of two. Each PAW file was tested on a few small radicals or free ions, against all-electron X2C in PySCF in the same functional, with the coupling's operator by our own code. Each isotope below has VASP's error in a for the worst test with s-like spin, and for the worst with pure p or d spin, whose a comes from polarisation alone, where there was such a test. Those errors are percentages of the all-electron HSE06 value, and a positive one lies on the side away from zero. With p or d spin, much of r²SCAN's and PBEsol's difference from HSE06 in a is this error in the core's treatment, so b and the atoms' spins compare the functionals more fairly. The field gradients weren't tested in that way. Quadrupole couplings of B, Zn, Ga, Ge and In may be somewhat off. Searching 61 defects again, with three times the random moves, found a lower state at 7 of their 183 stable charges (4%).", "definitions": "Couplings are for H = S·A·I, with the state's whole spin S, and include the sign of the isotope's magnetic moment. The isotropic part a is the contact term. The axial part b is half of the dipolar principal value of largest size, so an axial tensor has a + 2b along its axis and a − b across it. At g = 2, 28.0 MHz splits a line by 1 mT. Vzz is the electric field gradient's principal value of largest size, and η is |Vxx − Vyy|/|Vzz|. In the methods other than HSE06, b and Vzz are from the principal values whose axes lie nearest to HSE06's. An atom's spin is the net spin, in electrons, of all the space that is nearer to it than to any other atom, so a vacancy's is shared among its neighbours. The parts by angular momentum are those within its PAW sphere, which misses much of a diffuse orbital and can take in some of a neighbour's. Places are in Å from the defect's middle. They and the axes are in the Cartesian frame of the primitive cell below. A small v is a vacancy.", "notes": ["The search met a lower state, at this charge or another, in which the host had rearranged further or another defect had formed. That state wasn't taken as a start.", "No a is given in r²SCAN for Ta. In the other methods it may be well off too, through the PAW file. ", "A small a of Zr is rough, and wasn't used in finding the point group. The couplings were calculated with VASP's fine grid doubled. "], "structure_in_HSE06": {"in_words": "One La lies on a 7-fold site of Zr, with 8 O at 2.29 to 2.88 Å. One Ta lies on a 7-fold site of Hf, with 7 O at 1.93 to 2.24 Å. Those two atoms are 3.51 Å apart.", "atoms_as_element_x_y_z_spin": ["La 1.21 -0.06 -1.27 0.03", "Ta -1.21 0.06 1.27 0.00", "O -2.09 -1.50 0.57 0.00", "O 0.43 -0.95 0.83 0.00", "O -0.26 1.37 0.07 0.01", "O -2.54 1.04 2.46 0.00", "O -0.78 -0.85 3.08 0.00", "O 0.04 1.43 2.51 0.00", "O -2.78 1.03 0.00 0.00", "O 2.57 1.20 0.07 0.00", "O 1.99 -2.08 -2.10 0.53", "O -0.77 -1.02 -2.12 0.00", "O -0.04 1.52 -2.62 0.00", "O 2.78 1.18 -2.65 0.00", "O 3.05 -1.51 0.41 0.00", "O 2.67 -3.99 -2.56 0.40"]}, "spin_on_all_atoms_by_element": {"HSE06": {"Hf": -0.01, "La": 0.03, "O": 0.99, "Ta": 0.0, "Zr": -0.02}, "DD-PBE0": {"Hf": 0.0, "La": 0.03, "O": 0.99, "Ta": 0.0, "Zr": -0.02}, "r²SCAN": {"Hf": -0.01, "La": 0.03, "O": 0.99, "Ta": 0.0, "Zr": -0.02}, "PBEsol": {"Hf": 0.0, "La": 0.04, "O": 0.98, "Ta": 0.0, "Zr": -0.01}}, "isotopes": {"¹³⁹La": {"I": "7/2", "γ/2π_MHz/T": 6.061, "Q_barn": 0.2, "natural_abundance_percent": 99.91, "tests_on_radicals": {"with pure d spin": "none", "with s-like spin": {"all_electron_a_in_HSE06_MHz": 2920, "VASP's_error_percent": {"HSE06": -8, "r²SCAN": -11, "PBEsol": -17}}, "VASP's_error_in_b_in_HSE06_percent": -2}}, "¹⁸¹Ta": {"I": "7/2", "γ/2π_MHz/T": 5.163, "Q_barn": 3.17, "natural_abundance_percent": 99.988, "tests_on_radicals": {"with pure d spin": {"all_electron_a_in_HSE06_MHz": -978, "VASP's_error_percent": {"HSE06": 28, "r²SCAN": 41, "PBEsol": 19}}}}, "¹⁷O": {"I": "5/2", "γ/2π_MHz/T": -5.774, "Q_barn": -0.0256, "natural_abundance_percent": 0.038, "tests_on_radicals": {"with s-like spin": {"all_electron_a_in_HSE06_MHz": -275, "VASP's_error_percent": {"HSE06": 3, "r²SCAN": 15, "PBEsol": 6}}, "with pure p spin": {"all_electron_a_in_HSE06_MHz": -58.8, "VASP's_error_percent": {"HSE06": 5, "r²SCAN": 69, "PBEsol": 19}}, "VASP's_error_in_b_in_HSE06_percent": 2}}, "¹⁷⁷Hf": {"I": "7/2", "γ/2π_MHz/T": 1.728, "Q_barn": 3.37, "natural_abundance_percent": 18.6, "tests_on_radicals": {"with pure d spin": "none", "with s-like spin": {"all_electron_a_in_HSE06_MHz": 511, "VASP's_error_percent": {"HSE06": 10, "r²SCAN": 10, "PBEsol": 12}}, "VASP's_error_in_b_in_HSE06_percent": -7}}, "⁹¹Zr": {"I": "5/2", "γ/2π_MHz/T": -3.975, "Q_barn": -0.176, "natural_abundance_percent": 11.22, "tests_on_radicals": {"with pure d spin": {"all_electron_a_in_HSE06_MHz": 241, "VASP's_error_percent": {"HSE06": 16, "r²SCAN": 58}}, "with s-like spin": {"all_electron_a_in_HSE06_MHz": -255, "VASP's_error_percent": {"HSE06": -12, "r²SCAN": -9, "PBEsol": -10}}, "VASP's_error_in_b_in_HSE06_percent": 0}}}, "about_the_shells": "No symmetry was imposed on the runs. The approximate point group has those of the crystal's operations that keep the nearby atoms within 0.07 Å (0.2 Å in a flexible network, if its bonds match), and the main spins and their couplings within 15%, in HSE06 or on a mesh if one was run. Spins and tensors are averaged over it, since the supercell and its k-point often have less symmetry than the defect. Where they split like nuclei by more than that, the group found is too low. A shell is the nuclei of one element that lie about as far from the defect's middle and whose principal values match within about 5% of the largest, by symmetry or by chance. Its values are their mean, and its place, neighbours and axis are those of one of them. Only the defect's own atoms, those with the most spin and the most strongly coupled are given, and none that lies nearly as close to the defect's image in the next cell. The values are for one frozen structure, whose spin can be gathered on fewer atoms than ESR finds. A real centre that hops or tunnels between like distortions shows their average, and one on another of the host's sites may differ.", "approximate_point_group": "C1", "shells": [{"nucleus": "¹³⁹La", "count": 1, "role": "the defect's own", "place_Å": "1.21 -0.06 -1.27", "from_the_nearest_atom_with_the_most_spin_Å": 2.32, "neighbours": "8 O at 2.29 to 2.88 Å", "spin_on_each_atom": {"HSE06": 0.031, "DD-PBE0": 0.032, "r²SCAN": 0.033, "PBEsol": 0.035}, "spin_in_its_sphere_in_HSE06": {"s": 0.004, "p": 0.018, "d": 0.008, "f": 0.004}, "isotropic_a_MHz": {"HSE06": 125, "DD-PBE0": 120, "r²SCAN": 133, "PBEsol": 80.5}, "axial_b_MHz": {"HSE06": 46.5, "DD-PBE0": 47.0, "r²SCAN": 49.3, "PBEsol": 51.3}, "principal_values_in_HSE06_MHz": [218, 79.3, 78.4], "axis_of_b_in_HSE06": "-0.32 0.85 0.43"}, {"nucleus": "¹⁸¹Ta", "count": 1, "role": "the defect's own", "place_Å": "-1.21 0.06 1.27", "from_the_nearest_atom_with_the_most_spin_Å": 5.12, "neighbours": "7 O at 1.93 to 2.24 Å", "spin_on_each_atom": {"HSE06": 0.0, "DD-PBE0": 0.0, "r²SCAN": 0.0, "PBEsol": 0.0}, "isotropic_a_MHz": {"HSE06": -1.0, "DD-PBE0": -1.34, "PBEsol": -2.02}, "axial_b_MHz": {"HSE06": 0.13, "DD-PBE0": 0.13, "r²SCAN": 0.16, "PBEsol": 0.18}, "principal_values_in_HSE06_MHz": [-1.16, -1.09, -0.75], "axis_of_b_in_HSE06": "-0.54 0.84 0.01"}, {"nucleus": "¹⁷O", "count": 1, "role": "the one with the most spin in HSE06", "place_Å": "1.99 -2.08 -2.10", "neighbours": "1 O at 2.07 Å, 1 Hf at 2.08 Å, 1 Zr at 2.12 Å and 1 La at 2.32 Å", "spin_on_each_atom": {"HSE06": 0.527, "DD-PBE0": 0.517, "r²SCAN": 0.491, "PBEsol": 0.437}, "spin_in_its_sphere_in_HSE06": {"s": 0.011, "p": 0.457}, "isotropic_a_MHz": {"HSE06": -60.5, "DD-PBE0": -55.7, "r²SCAN": -83.2, "PBEsol": -38.8}, "core's_part_of_a_in_HSE06_MHz": 74.4, "axial_b_MHz": {"HSE06": -86.6, "DD-PBE0": -84.9, "r²SCAN": -81.1, "PBEsol": -69.7}, "principal_values_in_HSE06_MHz": [-234, 26.5, 25.6], "axis_of_b_in_HSE06": "-0.23 0.96 0.18", "quadrupole_coupling_eQVzz/h_MHz": {"HSE06": -9.04, "DD-PBE0": -8.8, "r²SCAN": -8.1, "PBEsol": -6.79}, "η_in_HSE06": 0.39}, {"nucleus": "¹⁷O", "count": 1, "place_Å": "2.67 -3.99 -2.56", "from_the_nearest_atom_with_the_most_spin_Å": 2.07, "neighbours": "1 O at 2.07 Å, 2 Hf at 2.20 to 2.33 Å and 2 Zr at 2.22 to 2.27 Å", "spin_on_each_atom": {"HSE06": 0.401, "DD-PBE0": 0.399, "r²SCAN": 0.383, "PBEsol": 0.358}, "spin_in_its_sphere_in_HSE06": {"s": 0.011, "p": 0.345}, "isotropic_a_MHz": {"HSE06": -72.4, "DD-PBE0": -67.6, "r²SCAN": -86.4, "PBEsol": -48.4}, "core's_part_of_a_in_HSE06_MHz": 56.3, "axial_b_MHz": {"HSE06": -65.6, "DD-PBE0": -65.2, "r²SCAN": -62.7, "PBEsol": -56.5}, "principal_values_in_HSE06_MHz": [-204, -6.96, -6.53], "axis_of_b_in_HSE06": "-0.35 0.93 0.13", "quadrupole_coupling_eQVzz/h_MHz": {"HSE06": -6.4, "DD-PBE0": -6.35, "r²SCAN": -5.94, "PBEsol": -5.26}, "η_in_HSE06": 0.2}, {"nucleus": "¹⁷⁷Hf", "count": 1, "place_Å": "1.38 -2.69 -3.99", "from_the_nearest_atom_with_the_most_spin_Å": 2.08, "neighbours": "7 O at 2.01 to 2.33 Å", "spin_on_each_atom": {"HSE06": -0.012, "DD-PBE0": -0.011, "r²SCAN": -0.01, "PBEsol": -0.007}, "spin_in_its_sphere_in_HSE06": {"s": -0.001, "p": -0.001, "d": -0.012}, "isotropic_a_MHz": {"HSE06": -24.8, "DD-PBE0": -23.3, "r²SCAN": -20.8, "PBEsol": -16.1}, "axial_b_MHz": {"HSE06": -1.03, "DD-PBE0": -0.98, "r²SCAN": -0.9, "PBEsol": -0.79}, "principal_values_in_HSE06_MHz": [-26.9, -24.4, -23.2], "axis_of_b_in_HSE06": "0.72 -0.29 0.63"}, {"nucleus": "¹⁷⁷Hf", "count": 1, "place_Å": "4.11 -5.00 -3.88", "from_the_nearest_atom_with_the_most_spin_Å": 4.02, "neighbours": "7 O at 2.02 to 2.28 Å", "spin_on_each_atom": {"HSE06": 0.008, "DD-PBE0": 0.008, "r²SCAN": 0.007, "PBEsol": 0.008}, "spin_in_its_sphere_in_HSE06": {"p": 0.003, "d": 0.003}, "isotropic_a_MHz": {"HSE06": 14.8, "DD-PBE0": 14.5, "r²SCAN": 11.9, "PBEsol": 8.39}, "axial_b_MHz": {"HSE06": 5.07, "DD-PBE0": 5.17, "r²SCAN": 5.14, "PBEsol": 5.36}, "principal_values_in_HSE06_MHz": [25.0, 9.86, 9.63], "axis_of_b_in_HSE06": "0.77 -0.28 -0.57"}, {"nucleus": "⁹¹Zr", "count": 1, "place_Å": "3.86 -2.65 -1.24", "from_the_nearest_atom_with_the_most_spin_Å": 2.12, "neighbours": "7 O at 2.02 to 2.27 Å", "spin_on_each_atom": {"HSE06": -0.013, "DD-PBE0": -0.013, "r²SCAN": -0.012, "PBEsol": -0.009}, "spin_in_its_sphere_in_HSE06": {"s": -0.003, "d": -0.01}, "isotropic_a_MHz": {"HSE06": 16.1, "DD-PBE0": 14.8, "r²SCAN": 12.8, "PBEsol": 11.8}, "axial_b_MHz": {"HSE06": -0.85, "DD-PBE0": -0.86, "r²SCAN": -0.88, "PBEsol": -0.99}, "principal_values_in_HSE06_MHz": [17.6, 16.4, 14.4], "axis_of_b_in_HSE06": "0.68 -0.67 -0.29", "quadrupole_coupling_eQVzz/h_MHz": {"HSE06": 40.1, "DD-PBE0": 40.2, "r²SCAN": 40.2, "PBEsol": 40.8}, "η_in_HSE06": 0.76}, {"nucleus": "¹⁷O", "count": 1, "place_Å": "1.95 -6.64 -2.05", "from_the_nearest_atom_with_the_most_spin_Å": 4.56, "neighbours": "2 Zr at 2.03 to 2.18 Å and 1 Hf at 2.13 Å", "spin_on_each_atom": {"HSE06": 0.017, "DD-PBE0": 0.018, "r²SCAN": 0.025, "PBEsol": 0.034}, "spin_in_its_sphere_in_HSE06": {"p": 0.015}, "isotropic_a_MHz": {"HSE06": -2.49, "DD-PBE0": -2.38, "r²SCAN": -3.88, "PBEsol": -1.84}, "core's_part_of_a_in_HSE06_MHz": 2.47, "axial_b_MHz": {"HSE06": -3.05, "DD-PBE0": -3.3, "r²SCAN": -4.29, "PBEsol": -5.35}, "principal_values_in_HSE06_MHz": [-8.59, 0.6, 0.52], "axis_of_b_in_HSE06": "0.42 0.82 -0.40", "quadrupole_coupling_eQVzz/h_MHz": {"HSE06": 1.4, "DD-PBE0": 1.33, "r²SCAN": 1.16, "PBEsol": 0.98}, "η_in_HSE06": 0.76}], "agreement_between_methods": {"about": "Each is against HSE06. The overlap is 1 − Σ|s − s′|/Σ(|s| + |s′|) over all atoms, and is 1 where their spins are the same. The counts and the mean are over the shells above that have a principal value of 5 MHz or more in HSE06, and the mean is of the changes' sizes, in the principal value whose axis lies nearest to that of HSE06's largest. DD-PBE0 has nearly HSE06's share of exact exchange in this host, so their agreement is little test.", "DD-PBE0": {"overlap_of_the_atoms'_spins": 0.99, "shells_with_the_same_sign_of_a": "7 of 7", "same_strongest_shell": true, "mean_change_in_the_largest_principal_value_percent": 4}, "r²SCAN": {"overlap_of_the_atoms'_spins": 0.95, "shells_with_the_same_sign_of_a": "7 of 7", "same_strongest_shell": true, "mean_change_in_the_largest_principal_value_percent": 15}, "PBEsol": {"overlap_of_the_atoms'_spins": 0.87, "shells_with_the_same_sign_of_a": "7 of 7", "same_strongest_shell": false, "mean_change_in_the_largest_principal_value_percent": 27}}, "host_crystal": {"space_group": "Pc", "primitive_cell_Å": ["0.0000 5.0511 0.0000", "-0.0077 0.0000 5.0781", "5.2654 0.0000 -0.0080"], "supercell_matrix": [[-2, 1, -1], [1, -2, -1], [-1, -2, 1]], "nearest_image_Å": 12.5}, "run_times": ["a rough start in PBEsol or PBEsol+U, an HSE06 relaxation, and the couplings in HSE06 and then in the three other methods, in VASP (144 atoms): 9,528 s on 16 vCPUs (AMD EPYC)."]}